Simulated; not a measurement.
{"material": "Hf0.5Zr0.5O2 with Y on 6.25% of the cation sites, Ti on 3.12% of the cation sites and compensating vacancies on 1.56% of the O sites, stress-free", "series": ["Hf0.5Zr0.5O2 with 2 X on cation sites, 1 Ti on cation sites and 1 anion vacancy, in a cell of 32 formula units, stress-free: the element X changes", "Hf0.5Zr0.5O2 with 2 Y on cation sites, 1 X on cation sites and 1 anion vacancy, in a cell of 32 formula units, stress-free: the element X changes", "Fluorite oxides with 2 Y on cation sites, 1 Ti on cation sites and 1 anion vacancy, in a cell of 32 formula units, stress-free: the host changes", "Hf0.5Zr0.5O2 with 2n Y on cation sites, n Ti on cation sites and n anion vacancies, in a cell of 32 formula units, stress-free: the number n changes"], "method": "Plane-wave PAW DFT in our DFT code, with static nuclei, in a neutral periodic cell of 32 formula units, Zr15Hf14Y2TiO63. Structures were searched with the learned potential PET-MAD, which also proposed the steps, and relaxed on r²SCAN+rVV10's forces at the k-point (¼, ¼, ¼). Values in r²SCAN, PBEsol and LDA are each relaxed again in that functional, on its own lattice, and HSE06's are single points on the r²SCAN+rVV10 structures. Energies, gaps and charges are taken on four k-points that include Γ, after a search for lower electronic states, which also tries spin in the main method, and in the others if the gap is narrow. A gap is between the last filled and the first empty level there, a defect's included. The smooth cutoff is centred at 570 eV, or 510 eV in HSE06. The cell's edges are free and its angles held, but for the monoclinic phase's own. The polar phase's long axis is a, its polar and spacer layers alternate along b, and its polar axis is c. Space groups are those of the pure oxides. Each phase was tested for a plateau by relaxing its atoms further, towards 0.001 eV/Å, and then its cell if they moved, and any fall of over 0.5 meV per formula unit was kept. The cations are in one fixed quasi-random arrangement. Coordinations are Hoppe's effective ones, with their weighted bond lengths. PET-MAD tried each compensating vacancy or guest anion on each site in turn, separately in each stress-free phase. The search for the tetragonal phase leans against forms in which Hf and Zr lose their eighth bond, and of two searches for a sevenfold phase, one that keeps it whole is preferred to one that half collapses. Two cells' levels are lined up by the mean electrostatic potential at their O atoms. There is no vibrational, surface or interface energy.", "known_errors": ["The checks against measurements give mean differences, for r²SCAN+rVV10 unless another method is named. Our marks were set beforehand. A value's is in brackets, and changes between compositions or stresses have to be within 50% of their size, with 80% going the right way.", "The polar phase's lattice constants, against measured ones of HfO2 with Ce, Y or Zr and of ZrO2: 0.6% off on 16 values (mark 1%). This met our marks.", "The HSE06 gap, against a film of Hf0.5Zr0.5O2: 6% too high on 1 value (mark 10%). This met our marks.", "The tetragonal phase's energy over the monoclinic's at 0 K, against the heats of that change in hot HfO2 and ZrO2: 28% too high on 2 values (mark 30%); the change is 98% off. This missed our marks.", "Whether the dopants with which one lab found a high remanent polarisation (Y, La, Sr, Ba, Nd, Sm and Er) favour polar over monoclinic HfO2, at 6.25%, more than those with a low one (Al, Ga, In, Mg, Co and Ni): 42 of 42 pairs go the right way. This met our marks. The order within either group wasn't tested.", "Which way HfO2's phases move with more Y, Sr, Ba, Mg or Ce, against experiment: 5 of 6 go the right way. This met our marks. The wrong one is Mg's.", "Other dopants weren't checked, nor the effects of vacancies or strain.", "VASP's r²SCAN+rVV10 differs by 6% on 23 energies (of 36 meV per formula unit on average).", "In undoped crystals, on 33 energies (of 47 meV per formula unit on average), the differences from the RPA are 6% for r²SCAN+rVV10, 33% for r²SCAN, 13% for PBEsol, 35% for LDA and 50% for HSE06.", "A doped cell's stress-free phases are searched twice, the second time harder. So a lower form may remain.", "Another quasi-random arrangement of the dopants changed 84 energies between phases by 24% on average, and 28 meV per formula unit at most."], "energy_over_the_polar_phase_meV_per_formula_unit": {"monoclinic (P2₁/c)": {"r²SCAN+rVV10": -34.3, "r²SCAN": -50.3, "PBEsol": -50.7, "LDA": -38.2, "HSE06": -61.3, "methods_agree_on_the_sign": "yes"}, "antipolar orthorhombic (Pbca)": {"r²SCAN+rVV10": -12.0, "r²SCAN": -7.9, "PBEsol": -7.3, "LDA": -7.9, "HSE06": -5.2, "methods_agree_on_the_sign": "yes"}, "tetragonal (P4₂/nmc)": {"r²SCAN+rVV10": 6.7, "r²SCAN": 12.5, "PBEsol": 6.5, "LDA": -8.4, "HSE06": 9.6, "methods_agree_on_the_sign": "no"}}, "lowest_of_these": {"r²SCAN+rVV10": "monoclinic", "r²SCAN": "monoclinic", "PBEsol": "monoclinic", "LDA": "monoclinic", "HSE06": "monoclinic"}, "r²SCAN+rVV10_over_the_polar_phase_in_two_other_quasi_random_arrangements_searched_once_meV_per_formula_unit": [{"monoclinic": -29.1, "antipolar": -14.0, "tetragonal": 6.9}, {"monoclinic": -30.2, "antipolar": -14.3, "tetragonal": 3.7}], "changes": {"from": "Hf0.5Zr0.5O2, stress-free", "the monoclinic (P2₁/c) phase's energy over the polar phase's, in meV per formula unit": {"r²SCAN+rVV10": 4.6, "r²SCAN": 5.4, "PBEsol": 5.7, "LDA": 6.0, "HSE06": 4.3, "methods_agree_on_the_sign": "yes"}, "the antipolar orthorhombic (Pbca) phase's energy over the polar phase's, in meV per formula unit": {"r²SCAN+rVV10": 4.8, "r²SCAN": 5.1, "PBEsol": 6.7, "LDA": 8.0, "HSE06": 5.3, "methods_agree_on_the_sign": "yes"}, "the tetragonal (P4₂/nmc) phase's energy over the polar phase's, in meV per formula unit": {"r²SCAN+rVV10": -47.2, "r²SCAN": -43.9, "PBEsol": -44.0, "LDA": -47.6, "HSE06": -44.6, "methods_agree_on_the_sign": "yes"}, "the polar phase's gap, in eV": {"r²SCAN+rVV10": -1.48, "r²SCAN": -1.5, "PBEsol": -1.31, "LDA": -1.3, "HSE06": -1.35, "methods_agree_on_the_sign": "yes"}, "the polar phase's last filled and first empty levels, in eV": {"HSE06": [0.03, -1.32]}}, "phases": {"polar orthorhombic (Pca2₁)": {"search": "PET-MAD relaxed 91 starts, of which 91 kept this phase, and r²SCAN+rVV10 refined 18.", "r²SCAN+rVV10": {"a_b_c_A": [5.247, 5.062, 5.088], "volume_per_cation_site_A3": 33.79, "by_element": {"Y": {"coordination": 6.8, "bond_A": 2.27, "bader_charge_e": 2.25}, "Hf": {"coordination": 6.7, "bond_A": 2.129, "bader_charge_e": 2.73}, "Zr": {"coordination": 6.7, "bond_A": 2.144, "bader_charge_e": 2.69}, "Ti": {"coordination": 5.6, "bond_A": 1.986, "bader_charge_e": 2.32}, "O": {"coordination": 3.4, "bond_A": 2.135, "bader_charge_e": -1.35}}, "mean_anion_shifts_from_fluorite_A": {"tetragonal_along_a": 0.331, "polar_along_c": 0.264, "antipolar_along_c": 0.258}, "rms_shift_from_the_pure_phase_A": 0.12}, "r²SCAN": {"a_b_c_A": [5.262, 5.073, 5.103]}, "PBEsol": {"a_b_c_A": [5.238, 5.055, 5.081]}, "LDA": {"a_b_c_A": [5.192, 5.018, 5.039]}, "gap_eV": {"r²SCAN+rVV10": 3.1, "r²SCAN": 3.08, "PBEsol": 2.72, "LDA": 2.75, "HSE06": 4.37}, "lowest_sites_found": [{"what": "anion vacancy", "bonded_sites": ["Hf", "Ti", "Zr"], "nearest_dopant_A": 2.0}]}, "monoclinic (P2₁/c)": {"search": "PET-MAD relaxed 91 starts, of which 90 kept this phase, and r²SCAN+rVV10 refined 18.", "r²SCAN+rVV10": {"a_b_c_A": [5.283, 5.139, 5.209], "angles_deg": [90.0, 90.0, 99.2], "volume_per_cation_site_A3": 34.9, "by_element": {"Y": {"coordination": 6.7, "bond_A": 2.258, "bader_charge_e": 2.24}, "Hf": {"coordination": 6.6, "bond_A": 2.125, "bader_charge_e": 2.72}, "Zr": {"coordination": 6.6, "bond_A": 2.139, "bader_charge_e": 2.68}, "Ti": {"coordination": 5.4, "bond_A": 1.968, "bader_charge_e": 2.31}, "O": {"coordination": 3.4, "bond_A": 2.132, "bader_charge_e": -1.35}}}, "r²SCAN": {"a_b_c_A": [5.315, 5.161, 5.209], "angles_deg": [90.0, 90.0, 99.4]}, "PBEsol": {"a_b_c_A": [5.288, 5.139, 5.197], "angles_deg": [90.0, 90.0, 99.6]}, "LDA": {"a_b_c_A": [5.233, 5.094, 5.163], "angles_deg": [90.0, 90.0, 99.5]}, "gap_eV": {"r²SCAN+rVV10": 3.1, "r²SCAN": 3.08, "PBEsol": 2.71, "LDA": 2.73, "HSE06": 4.34}, "last_filled_and_first_empty_levels'_shifts_from_the_polar_phase_eV": {"HSE06": [0.01, -0.02]}, "lowest_sites_found": [{"what": "anion vacancy", "bonded_sites": ["Hf", "Ti", "Zr"], "nearest_dopant_A": 2.1}]}, "antipolar orthorhombic (Pbca)": {"search": "PET-MAD relaxed 91 starts, of which 91 kept this phase, and r²SCAN+rVV10 refined 18.", "r²SCAN+rVV10": {"a_b_c_A": [5.248, 5.039, 5.069], "volume_per_cation_site_A3": 33.51, "by_element": {"Y": {"coordination": 6.8, "bond_A": 2.268, "bader_charge_e": 2.25}, "Hf": {"coordination": 6.6, "bond_A": 2.128, "bader_charge_e": 2.72}, "Zr": {"coordination": 6.7, "bond_A": 2.144, "bader_charge_e": 2.69}, "Ti": {"coordination": 5.5, "bond_A": 1.967, "bader_charge_e": 2.35}, "O": {"coordination": 3.4, "bond_A": 2.133, "bader_charge_e": -1.35}}}, "r²SCAN": {"a_b_c_A": [5.259, 5.053, 5.084]}, "PBEsol": {"a_b_c_A": [5.241, 5.032, 5.062]}, "LDA": {"a_b_c_A": [5.201, 4.993, 5.018]}, "gap_eV": {"r²SCAN+rVV10": 3.62, "r²SCAN": 3.63, "PBEsol": 3.23, "LDA": 3.23, "HSE06": 4.87}, "last_filled_and_first_empty_levels'_shifts_from_the_polar_phase_eV": {"HSE06": [-0.15, 0.35]}, "lowest_sites_found": [{"what": "anion vacancy", "bonded_sites": ["Hf", "Hf", "Ti", "Zr"], "nearest_dopant_A": 2.2}]}, "tetragonal (P4₂/nmc)": {"search": "PET-MAD relaxed 91 starts, of which 90 kept this phase, and r²SCAN+rVV10 refined 18.", "r²SCAN+rVV10": {"a_b_c_A": [5.082, 5.159, 5.081], "volume_per_cation_site_A3": 33.3, "by_element": {"Y": {"coordination": 7.8, "bond_A": 2.315, "bader_charge_e": 2.27}, "Hf": {"coordination": 6.9, "bond_A": 2.148, "bader_charge_e": 2.74}, "Zr": {"coordination": 6.6, "bond_A": 2.149, "bader_charge_e": 2.69}, "Ti": {"coordination": 4.2, "bond_A": 1.883, "bader_charge_e": 2.32}, "O": {"coordination": 3.3, "bond_A": 2.145, "bader_charge_e": -1.36}}, "rms_shift_from_the_pure_phase_A": 0.15, "share_of_Hf_and_Zr_with_eight_bonds_of_those_that_vacancies_allow": 0.99}, "r²SCAN": {"a_b_c_A": [5.092, 5.184, 5.092]}, "PBEsol": {"a_b_c_A": [5.074, 5.143, 5.074]}, "LDA": {"a_b_c_A": [5.034, 5.084, 5.033]}, "gap_eV": {"r²SCAN+rVV10": 4.03, "r²SCAN": 4.04, "PBEsol": 3.61, "LDA": 3.56, "HSE06": 5.31}, "last_filled_and_first_empty_levels'_shifts_from_the_polar_phase_eV": {"HSE06": [-0.13, 0.81]}, "lowest_sites_found": [{"what": "anion vacancy", "bonded_sites": ["Hf", "Hf", "Hf", "Ti"], "nearest_dopant_A": 2.4}]}, "non-polar orthorhombic (Pbcn)": {"search": "PET-MAD relaxed 123 starts, of which 113 kept this phase, and r²SCAN+rVV10 refined 18.", "not_found": "In r²SCAN+rVV10 it relaxed to a structure nearer to the polar phase. It ended 0.12 Å rms from the pure polar phase, with 0 atoms over 0.7 Å from its sites, and 7% of the way to another variant of it. That end lies at +0.0 meV per formula unit from the polar phase."}}, "r²SCAN+rVV10_structure_of_the_polar_phase": {"cell_A": [[10.493, 0.0, 0.0], [0.0, 10.124, 0.0], [0.0, 0.0, 10.177]], "fractional_positions": {"Y": "0.0125 0.0051 0.0006; 0.5070 0.5022 0.5002", "Hf": "0.0173 0.0097 0.4977; 0.9843 0.2409 0.7468; 0.0146 0.5081 0.5023; 0.9787 0.7458 0.2501; 0.2667 0.2441 0.4935; 0.2658 0.7467 0.5053; 0.5024 0.2329 0.2568; 0.4868 0.2390 0.7516; 0.5139 0.5066 0.9991; 0.4819 0.7382 0.2495; 0.7349 0.0093 0.7513; 0.7691 0.2433 0.0011; 0.7698 0.2403 0.5011; 0.7661 0.7363 0.9960", "Zr": "0.9892 0.2459 0.2491; 0.0185 0.5076 0.0008; 0.9821 0.7418 0.7499; 0.2362 0.0100 0.2508; 0.2332 0.0089 0.7435; 0.2597 0.2343 0.9837; 0.2360 0.5096 0.7470; 0.2666 0.7413 0.9988; 0.5181 0.0063 0.0034; 0.5159 0.0034 0.5027; 0.4873 0.7409 0.7509; 0.7405 0.0065 0.2516; 0.7312 0.5098 0.2493; 0.7338 0.5066 0.7499; 0.7632 0.7395 0.5007", "Ti": "0.2168 0.5391 0.2649", "O": "0.1416 0.1509 0.1264; 0.1211 0.1484 0.3745; 0.1322 0.1470 0.6200; 0.1218 0.1486 0.8661; 0.1004 0.4104 0.1809; 0.1815 0.4197 0.4245; 0.0689 0.4089 0.6767; 0.1852 0.4087 0.9261; 0.1308 0.6516 0.1333; 0.1126 0.6489 0.3753; 0.1326 0.6452 0.6240; 0.1167 0.6405 0.8771; 0.0702 0.9110 0.1956; 0.1868 0.9149 0.4348; 0.0661 0.9098 0.6757; 0.1889 0.9034 0.9201; 0.3859 0.1360 0.1257; 0.3726 0.0999 0.3751; 0.3842 0.1132 0.6219; 0.3682 0.1005 0.8728; 0.4118 0.3415 0.3929; 0.3241 0.3475 0.6648; 0.4275 0.3408 0.9275; 0.3733 0.5920 0.1314; 0.3512 0.6168 0.3703; 0.3777 0.6146 0.6298; 0.3685 0.6057 0.8772; 0.3224 0.8462 0.1738; 0.4365 0.8359 0.4302; 0.3222 0.8468 0.6758; 0.4380 0.8371 0.9338; 0.6423 0.1416 0.1274; 0.6217 0.1396 0.3799; 0.6364 0.1451 0.6277; 0.6149 0.1444 0.8789; 0.5612 0.4029 0.1725; 0.6816 0.3959 0.4160; 0.5715 0.4035 0.6889; 0.6825 0.4090 0.9338; 0.6270 0.6436 0.1233; 0.6177 0.6474 0.3707; 0.6346 0.6453 0.6287; 0.6180 0.6424 0.8767; 0.5655 0.9122 0.1857; 0.6863 0.9105 0.4331; 0.5667 0.9125 0.6836; 0.6840 0.9099 0.9314; 0.8832 0.1155 0.1315; 0.8718 0.1081 0.3767; 0.8855 0.1036 0.6249; 0.8611 0.1141 0.8708; 0.8295 0.3520 0.1735; 0.9353 0.3416 0.4290; 0.8212 0.3412 0.6747; 0.9384 0.3392 0.9292; 0.8833 0.6082 0.1244; 0.8663 0.6043 0.3748; 0.8833 0.6057 0.6247; 0.8668 0.5977 0.8754; 0.8175 0.8416 0.1732; 0.9325 0.8415 0.4285; 0.8155 0.8412 0.6806; 0.9277 0.8279 0.9247"}}, "run_times": ["one phase's search with PET-MAD, and its r²SCAN+rVV10 relaxations in our DFT code, 20 runs (95 atoms): 396 to 5,294 s each on 8 vCPUs (AMD EPYC, Intel Xeon).", "tighter r²SCAN+rVV10 relaxations of the phases in our DFT code, 12 runs (95 atoms): 62 to 181 s each on 8 vCPUs (AMD EPYC, Intel Xeon).", "r²SCAN+rVV10 single points in our DFT code, with a search for lower electronic states and Bader charges (95 atoms): 1,852 s on 8 vCPUs (Intel Xeon).", "the phases, bands and saddle relaxed again in r²SCAN, in our DFT code, with steps from PET-MAD (95 atoms): 2,758 s on 8 vCPUs (Intel Xeon).", "tighter r²SCAN relaxations of the phases in our DFT code (95 atoms): 348 s on 8 vCPUs (Intel Xeon).", "r²SCAN single points in our DFT code, with a search for lower electronic states (95 atoms): 966 s on 8 vCPUs (Intel Xeon).", "the phases, bands and saddle relaxed again in PBEsol, in our DFT code, with steps from PET-MAD (95 atoms): 1,036 s on 8 vCPUs (Intel Xeon).", "tighter PBEsol relaxations of the phases in our DFT code (95 atoms): 171 s on 8 vCPUs (Intel Xeon).", "PBEsol single points in our DFT code, with a search for lower electronic states (95 atoms): 284 s on 8 vCPUs (Intel Xeon).", "the phases, bands and saddle relaxed again in LDA, in our DFT code, with steps from PET-MAD (95 atoms): 2,255 s on 8 vCPUs (Intel Xeon).", "tighter LDA relaxations of the phases in our DFT code (95 atoms): 152 s on 8 vCPUs (AMD EPYC).", "LDA single points in our DFT code, with a search for lower electronic states (95 atoms): 245 s on 8 vCPUs (Intel Xeon).", "HSE06 single points in our DFT code, with a search for lower electronic states (95 atoms): 2,202 s on 16 vCPUs (AMD EPYC).", "r²SCAN+rVV10 single points in our DFT code, with a search for lower electronic states, 2 runs (95 atoms): 177 to 593 s each on 8 vCPUs (AMD EPYC, Intel Xeon)."]}